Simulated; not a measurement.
{"formula": "RbReO4", "space_group": "I4_1/a", "property": "electronic permittivity and Born charges", "method": {"name": "HSE06 perturbation theory, with the ions held, on the structure from r²SCAN", "program": "dft", "known_error": "In our tests of HSE06 on 19 crystals without moments, the electronic permittivity was typically 2% from the measured one, and at worst 35% too low."}, "notes": ["The indices and the reflectance, at normal incidence, hold well below the gap and above the vibrations, and the polarisability is by Clausius and Mossotti's relation. A single permittivity is a mean over directions, and the single index and the reflectance follow from the mean electronic permittivity. The principal indices are listed lowest first, and the birefringence is their spread.", "Tensors have x along a and y in the plane of a and b, and a Born tensor is that of the atom at its site's listed position, with a row for each direction of the field.", "The structure's stability wasn't tested in HSE06.", "The values leave out spin–orbit coupling.", "The remaining notes are on the crystal's structure and ground state.", "The gap in r²SCAN is typically 20 to 30% too narrow, by our tests."], "values": {"electronic_permittivity": 2.52, "refractive_index": 1.59, "principal_refractive_indices": [1.581, 1.581, 1.604], "birefringence": 0.023, "reflectance_below_the_gap": 0.052, "electronic_polarisability_Å3_per_formula_unit": 9.06, "electronic_permittivity_tensor": [[2.5, 0, 0], [0, 2.5, 0], [0, 0, 2.57]], "born_charges_e": [{"site": "Rb", "mean": 1.39, "tensor": [[1.41, -0.05, 0], [0.05, 1.41, 0], [0, 0, 1.33]]}, {"site": "Re", "mean": 3.49, "tensor": [[3.35, 0.11, 0], [-0.11, 3.35, 0], [0, 0, 3.78]]}, {"site": "O", "mean": -1.22, "tensor": [[-0.92, 0.52, -0.47], [0.55, -1.46, 0.69], [-0.44, 0.75, -1.28]]}]}, "structure": {"origin_choice": 2, "cell": {"a": 5.89, "c": 12.98}, "sites": [["Rb", "4a", 0, 0.25, 0.125], ["Re", "4b", 0, 0.25, 0.625], ["O", "16f", 0.1181, 0.0399, 0.7012]], "relaxed_in": "r²SCAN", "starting_structure": "a calculated one from the Materials Project"}, "ground_state": {"method": "r²SCAN", "program": "dft", "energy_above_hull_meV_per_atom": 0, "magnetic_order": "none"}, "run_times": {"this_property": ["HSE06 single point (12 atoms, 16 k-points): 10 s on 16 vCPUs (AMD EPYC).", "HSE06 DFPT permittivity and Born charges with their ground state (12 atoms, 16 k-points, further k-points of its own for the field's response): 27 s on 16 vCPUs (AMD EPYC).", "Together these used 9.9 vCPU-minutes."]}}